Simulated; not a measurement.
{"formula": "MgHf5Co6", "space_group": "Immm", "property": "magnetic ground state among collinear orders", "method": {"name": "r²SCAN", "program": "dft", "known_error": "On metals of V to Ni other than oxides and halides in our tests, it told rightly whether a magnet has a net moment or is an antiferromagnet in 82 of 96, made strong magnets' net moments 14% too large on average, and gave moments to 13 of 22 that have no magnetic order. Its competing phases and elements may have used any of our builds. Put on one zero, their energies agreed within 0.13 meV per atom in nine of ten, but about one magnetic run in fifty ended in another state."}, "notes": ["The moments are spins alone, and a site's is that within a sphere whose radius is about 0.4 of its atom's shortest bond.", "A label such as Hf1 counts that element's sites, in the structure's order.", "The values with spin–orbit coupling rest on a further run, with no atom moved and the spins started along c. All the others leave it out.", "The polarisation is averaged over about 0.1 eV.", "Moments that are too large can reverse the polarisation's sign, as they do in iron.", "r²SCAN puts the magnetic metals Cr, Fe and Co too low in energy beside many of their compounds, so one that has been made can seem unstable, most of all where that element is among its competing phases.", "In our tests r²SCAN made most magnetic metals' net moments too large, a few by over half. A weak moment can be several times too large, and even a large one may not be real."], "caution": "Some of these results are doubtful; see the notes after them.", "structure": {"cell": {"a": 4.436, "b": 6.293, "c": 13.312}, "sites": [["Mg", "2a", 0, 0, 0], ["Hf", "2d", 0.5, 0, 0.5], ["Hf", "4i", 0, 0, 0.3317], ["Hf", "4j", 0.5, 0, 0.1599], ["Co", "4h", 0, 0.2377, 0.5], ["Co", "8l", 0, 0.2561, 0.1708]], "relaxed_in": "r²SCAN", "starting_structure": "a calculated one from the Alexandria database"}, "values": {"magnetic_order": "ferromagnetic", "kind_of_order_is_decided_in_this_method": true, "net_moment_μB_per_formula_unit": 4.22, "magnetisation_T": 0.26, "site_moments_μB": {"Mg": -0.06, "Hf1": -0.21, "Hf2": -0.22, "Hf3": -0.22, "Co1": 1.19, "Co2": 1.24}, "spin_polarisation_at_fermi_level_percent": 69, "with_spin_orbit": {"sizes_of_spin_moments_μB": {"Hf": 0.22, "Co": 1.22}, "net_spin_moment_μB_per_formula_unit": 4.22}, "without_it_on_the_same_k_points": {"sizes_of_spin_moments_μB": {"Hf": 0.22, "Co": 1.22}, "net_spin_moment_μB_per_formula_unit": 4.21}, "list_of_orders": [{"order": "parallel spins", "energy_meV_per_magnetic_atom": 0}, {"order": "spins opposed in none of the Co1–Co1 pairs at 2.99 Å, 2/3 of the Co2–Co2 pairs at 3.06 Å and 1/3 of the Co1–Co2 pairs at 4.39 Å", "energy_meV_per_magnetic_atom": 38}, {"order": "spins opposed in none of the Co1–Co1 pairs at 2.99 Å, 1/3 of the Co2–Co2 pairs at 3.06 Å and 2/3 of the Co1–Co2 pairs at 4.39 Å", "energy_meV_per_magnetic_atom": 76}, {"order": "spins opposed in all of the Co1–Co1 pairs at 2.99 Å, 1/3 of the Co2–Co2 pairs at 3.06 Å and 2/3 of the Co1–Co2 pairs at 4.39 Å", "energy_meV_per_magnetic_atom": 80}]}, "ground_state": {"method": "r²SCAN", "program": "dft", "energy_above_hull_meV_per_atom": 3}, "notes_on_the_results": {"notes": ["By their coarse meshes of k-points, the list's energies can be several meV off.", "This is the lowest state found from 19 collinear starts. The list's distances and energies, per Co, are from rougher runs with fewer k-points, on the structure relaxed from parallel spins. With the two compared states relaxed and with the full k-points, the best other state of short period (spins opposed in none of the Co1–Co1 pairs at 2.99 Å, 1/3 of Co2–Co2 at 3.06 Å and 2/3 of Co1–Co2 at 4.39 Å) lies 74 meV per Co higher. An order that turns over less often, as with two layers up and two down, or unevenly, as with one spin in four, lies closer to parallel spins, at +33 meV per Co with the full k-points, but isn't counted as the best other state. The list leaves out further states, from +83 up."]}}